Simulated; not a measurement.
{"formula": "RbCmSiS4", "space_group": "Pnma", "property": "relaxed structure and formation energy", "method": {"name": "r²SCAN+rVV10", "program": "dft", "known_error": "On compounds of Pa to Cm in our tests, with or without rVV10, it missed over 50 measured formation enthalpies by 0.07 to 0.08 eV per atom and 147 volumes by 2.2% on average."}, "notes": ["DFT took every step of the relaxation. No distortion of lower symmetry was looked for, except any that an order of spins or orbitals brings, so the crystal may be unstable against one.", "The values with spin–orbit coupling rest on a further run, with no atom moved and the spins started along c. All the others leave it out. With Pa to Cm we haven't tested the coupling's effect on the formation energy against measurement, and it can differ much between functionals and between programs.", "The hull is built from a list of measured and predicted phases of these elements, in the same method. Most of those were relaxed by a learned potential and then loosely by DFT, which in a few left the potential's cell as it was.", "In our tests the cohesive energies of Th to Cm missed by up to 1 eV per atom.", "The density takes Cm's mass number as 247.", "A label such as S1 counts that element's sites, in the structure's order.", "Our list of phases has no other structure of this formula, so none was compared.", "Nearly all the compounds of Cm from which the hull is built are copies of like elements' compounds, so a missing competing phase is likelier than usual.", "Curium has no stable isotope, so this crystal is radioactive.", "The gap in r²SCAN+rVV10 is typically 20 to 30% too narrow, by our tests.", "With spin–orbit coupling a gap in r²SCAN+rVV10 is usually too narrow, so it needn't be nearer the real one than the gap without.", "r²SCAN+rVV10 can choose the wrong magnetic order, or give one to a crystal that really has none."], "values": {"formation_energy_eV_per_atom": -1.612, "energy_above_hull_meV_per_atom": 0, "cohesive_energy_eV_per_atom": 4.77, "band_gap_eV": 2.97, "gap_is_direct": true, "least_direct_gap_eV": 2.97, "density_g_per_cm3": 4.55, "volume_Å3_per_atom": 25.5, "magnetic_order": "antiferromagnetic", "kind_of_order_is_decided_in_this_method": true, "net_moment_μB_per_formula_unit": 0.0, "formation_energy_with_spin_orbit_eV_per_atom": -1.601, "band_gap_with_spin_orbit_eV": 2.78, "dimensions_of_bonding": 3, "is_polar": false, "nearest_neighbours_Å": {"Si–S": 2.1, "Cm–S": 2.81, "Rb–S": 3.27}, "neighbours": {"Rb": "8 S at 3.27 to 3.52 Å [1 more S at 4.18 Å]", "Cm": "8 S (6 at 2.81 to 2.88 and 2 at 3.47 Å) and 2 Si at 3.36 and 3.39 Å [1 more S at 3.88 Å]", "Si": "4 S (1 at 2.10, 1 at 2.12 and 2 at 2.13 Å) [SiS₄ tetrahedron, angles 103 to 113°]", "S1": "1 Si at 2.12 Å, 3 Cm (1 at 2.81 and 2 at 3.47 Å) and 1 Rb at 3.27 Å", "S2": "1 Si at 2.10 Å, 1 Cm at 2.82 Å and 3 Rb (1 at 3.40 and 2 at 3.45 Å)", "S3": "1 Si at 2.13 Å, 2 Cm at 2.86 and 2.88 Å and 2 Rb at 3.48 and 3.52 Å"}, "shortest_distances_of_other_pairs_Å": {"Rb–Si": 3.85}, "lowest_mixture_of_other_formulas": [{"formula": "Rb2Si2S5", "space_group": "C2/c", "share_of_atoms": 0.643, "formation_energy_eV_per_atom": -1.181, "structure_is_by_analogy": true}, {"formula": "Cm2S3", "space_group": "Pnma", "share_of_atoms": 0.357, "formation_energy_eV_per_atom": -2.291, "structure_is_by_analogy": true}], "energy_above_that_mixture_meV_per_atom": -35}, "structure": {"cell": {"a": 16.941, "b": 6.589, "c": 6.397}, "sites": [["Rb", "4c", 0.2175, 0.25, 0.0234], ["Cm", "4c", 0.4757, 0.25, 0.2079], ["Si", "4c", 0.4118, 0.25, 0.7106], ["S", "4c", 0.0323, 0.25, 0.8791], ["S", "4c", 0.3365, 0.25, 0.4506], ["S", "8d", 0.1068, 0.4982, 0.4124]], "relaxed_in": "r²SCAN+rVV10", "before_relaxation": {"source": "a guess, made by putting other elements into another crystal's structure, with its cell estimated from like compounds, by learned potentials and a fit to DFT's volumes", "space_group": "Pnma", "cell": {"a": 17.3, "b": 6.597, "c": 6.521}, "sites": [["Rb", "4c", 0.2175, 0.25, 0.0369], ["Cm", "4c", 0.4753, 0.25, 0.2097], ["Si", "4c", 0.4162, 0.25, 0.7101], ["S", "4c", 0.0331, 0.25, 0.8849], ["S", "4c", 0.3414, 0.25, 0.4554], ["S", "8d", 0.1024, 0.5001, 0.411]]}}, "notes_on_the_results": {"notes": ["Through its 8 S, Cm shares edges with 4 Cm and 4 Si, and corners with 2 Cm. Through its 4 S, Si shares edges with 4 Cm. That count leaves out Rb.", "The formation energy is relative to bcc Rb, antiferromagnetic distorted double hcp Cm, diamond Si and orthorhombic S₈.", "The relaxed crystal is itself among the listed phases, one built by analogy with a form of RbLaSiS₄.", "The band gap is direct, at the zone-boundary point k = (0, 0, 0.5). The valence bands are as high at a point near k = (0, 0, 0.33), to within 0.01 eV. Here k is in the reciprocal axes of the conventional cell."]}, "run_times": {"relaxation_and_ground_state": ["r²SCAN+rVV10 single point, 25 runs (spin-polarised): from 16 s (28 atoms, 12 k-points, light settings) to 1.7 min (28 atoms, 60 k-points) on 16 vCPUs, summing to 16 min.", "r²SCAN+rVV10 relaxation (28 atoms, 18 k-points, spin-polarised, 8 steps): 2.6 min on 16 vCPUs (Intel Xeon).", "r²SCAN+rVV10 single point with band energies, 3 runs (28 atoms, spin-polarised): from 54 s (12 k-points, bands at 12 k-points) to 3.8 min (60 k-points, bands at 31 k-points) on 16 vCPUs (Intel Xeon), summing to 7.2 min.", "r²SCAN+rVV10+SOC single point with band energies, 2 runs (28 atoms, 12 k-points): 5.2 min (bands at 12 k-points) and 46 min (with a search for the band edges over many further k-points) on 16 vCPUs.", "Together these used 21 vCPU-hours."]}}